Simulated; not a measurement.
{"formula": "Ba3Ir4Zn4", "space_group": "I-43m", "property": "band gap", "method": {"name": "HSE06, without phonons or spin–orbit coupling, but for the values that name the coupling", "program": "dft", "known_error": "In our tests HSE06 closed several narrow gaps, of up to 0.3 eV, and an optical one of 0.75 eV. A zero can also be false where the real crystal has a lower symmetry."}, "caution": "The crystal's structure or ground state is in some doubt; see the notes after the results.", "structure": {"cell": {"a": 7.902}, "sites": [["Ba", "6b", 0, 0.5, 0.5], ["Ir", "8c", 0.1206, 0.1206, 0.1206], ["Zn", "8c", 0.3041, 0.3041, 0.3041]], "relaxed_in": "r²SCAN", "starting_structure": "a calculated one from the Alexandria database"}, "values": {"band_gap_eV": 0.0, "band_gap_with_spin_orbit_eV": 0.0}, "ground_state": {"method": "r²SCAN", "program": "dft", "energy_above_hull_meV_per_atom": 36, "band_gap_eV": 0.0, "band_gap_with_spin_orbit_eV": 0.0, "magnetic_order": "none"}, "notes_on_the_results": {"notes": ["The valence and conduction bands overlap, by at least 0.13 eV.", "When HSE06 is made self-consistent with spin–orbit coupling, any gap is still under 0.05 eV.", "The remaining notes are on the crystal's structure and ground state.", "The ground state's bands, in r²SCAN, touch or overlap only slightly, and that functional can close a real gap.", "Spin–orbit coupling takes the ground state's density of states at the Fermi level from 0.05 to 0.07 per eV per atom."]}, "run_times": {"this_property": ["HSE06 single point with band energies (11 atoms, 4×4×4 k-mesh, bands at 3 k-points): 40 s on 16 vCPUs (AMD EPYC).", "HSE06+SOC single point with band energies (11 atoms, 4×4×4 k-mesh, bands at 3 k-points): 3.7 min on 32 vCPUs (AMD EPYC).", "Together these used 2.2 vCPU-hours."]}}